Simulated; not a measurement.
{"formula": "LaMgAuAl2", "space_group": "Imm2", "property": "orbital make-up of the electronic states", "method": {"name": "r²SCAN, with Löwdin's projections of the states", "program": "our DFT code", "known_error": "In our tests on 61 crystals, our DFT code and VASP agreed within 0.05 eV on a centre and 1 point on a share nine times in ten, but another choice of orbitals often changes a share by 10 to 60% of itself, and typically moves a centre by 0.1 eV, or by 0.3 for an early metal's d and 0.7 for a metal's p."}, "notes": ["Our DFT code projects the states on free atoms' orbitals, made orthogonal by Löwdin's method, and our own script averages over energy, so counts and shares are approximate.", "A shell's centre is the mean energy of the middle 80% of its filled states, over all its element's atoms, and its marks are the means around their 10% and 90% points. Its count includes its share of the bonds, so a formally empty shell has one too.", "Energies are from the Fermi level, and states are counted down to −12 eV, or −17 for La 5d and Al 3p. A shell may have gaps between its marks, so its centre is a mean and needn't be a level. Weight in a distant band can pull a mark far out, and the centre too.", "Densities of states are of both spins, and are converged to about 5%, except beside narrow peaks and in dips. Those at the Fermi level are averaged over about 0.1 eV, so beside a steep edge they take in its tail.", "The rest of the states lies in shells that aren't named, such as most elements' outer s, or in no orbital, as between the atoms. Most metals' empty p shells aren't projected on, so their neighbours' counts and shares take in part of that weight.", "The d shell of La is wide enough to take in part of the neighbours' states, so its weight in the filled states and at the Fermi level can be too high.", "The f shell of La is empty in the free atom, so its count is mixed in from other states, and its weight in the filled states and at the Fermi level depends much on the projection.", "These states are calculated without spin–orbit coupling, which would split Au 5d."], "structure": {"cell": {"a": 4.403, "b": 4.453, "c": 11.286}, "sites": [["La", "2a", 0, 0, 0], ["Mg", "2b", 0, 0.5, 0.2544], ["Au", "2a", 0, 0, 0.6252], ["Al", "2a", 0, 0, 0.4023], ["Al", "2b", 0, 0.5, 0.7538]], "relaxed_in": "r²SCAN", "starting_structure": "a calculated one from the Alexandria database"}, "values": {"filled_shells": {"La 5d": {"electrons_per_atom": 2.3, "centre_eV": -1.9, "lower_mark_eV": -5.8, "upper_mark_eV": -0.2}, "La 4f": {"electrons_per_atom": 0.1, "centre_eV": -1.51, "lower_mark_eV": -5.0, "upper_mark_eV": -0.2}, "Au 5d": {"electrons_per_atom": 9.6, "centre_eV": -5.22, "lower_mark_eV": -5.9, "upper_mark_eV": -4.4}, "Al 3p": {"electrons_per_atom": 2.5, "centre_eV": -2.4, "lower_mark_eV": -6.0, "upper_mark_eV": -0.5}}, "states_at_the_fermi_level_per_eV_per_atom": 0.49, "mean_states_per_eV_per_atom_in_ranges_from_the_fermi_level": {"−1.5 to 0 eV": 0.57, "−0.3 to 0 eV": 0.5, "0 to 0.3 eV": 0.45, "0 to 1.5 eV": 0.42}, "shares_at_the_fermi_level_percent": {"La 5d": 44, "Al 3p": 30, "La 4f": 4, "Au 5d": 3, "the rest": 19}, "states_at_the_fermi_level_per_eV_per_atom_of_its_element": {"La 5d": 1.06, "La 4f": 0.087, "Au 5d": 0.083, "Al 3p": 0.37}}, "ground_state": {"method": "r²SCAN", "program": "our DFT code", "energy_above_hull_meV_per_atom": 26, "magnetic_order": "none"}, "notes_on_the_results": {"notes": ["Within 1.5 eV of the Fermi level the density of states, per eV and atom and averaged over about 0.1 eV, is highest (0.79) at −0.65 eV. It stays above half of that from −1.88 to +0.28 eV, which reaches beyond those 1.5 eV. Within 1.5 eV of the Fermi level it is lowest (0.22) at +0.80 eV."]}, "run_times": {"this_property": ["Our DFT code, r²SCAN single point with density of states (5 atoms, 9×9×9 k-mesh, 16×16×16 k-mesh for the density of states): 25 s on 16 vCPUs (AMD EPYC)."]}}